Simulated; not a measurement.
{"formula": "AgGaO2", "space_group": "R-3m", "property": "a first look at the mean thermal expansion and, from orthorhombic up, each axis's", "method": {"name": "quasi-harmonic phonons in a learned potential, starting from the crystal as relaxed in r²SCAN", "program": "the learned potential PET-OMAD", "settings": {"potential": "PET-OMAD"}, "run_in": "PET-OMAD", "by_quantity": ["bulk modulus: PET-OMAD, Reuss's bound at 300 K, on a structure that the potential relaxed and DFT didn't", "Grüneisen parameter: PET-OMAD, quasi-harmonic to first order, on a structure that the potential relaxed and DFT didn't, at 300 K", "heat capacity: PET-OMAD, quasi-harmonic to first order, at constant pressure, on a structure that the potential relaxed and DFT didn't, at 300 K", "linear thermal expansion: PET-OMAD, quasi-harmonic to first order, on a structure that the potential relaxed and DFT didn't, at 300 K; a mean over directions", "mean linear thermal expansion: PET-OMAD, quasi-harmonic to first order, on a structure that the potential relaxed and DFT didn't; a mean over directions"], "in_general": "The potential, not DFT, relaxes the crystal, whose phonons are calculated with it pulled and pushed. Grüneisen's relation gives the expansion, at the volume of 0 K. A potential's phonons can change erratically with strain. Which axis expands most is often wrong. The potential gives the forces and stresses. Our own scripts relax the crystal and take its compliance and force constants by finite differences, phonopy interpolates those, and the scripts sum over the modes.", "caveats": ["In our test PET-OMAD ranked the axes rightly for only 11 of 22 crystals. It leaves out electrons, spins, defects, melting and other changes of phase, and any anharmonicity beyond the modes' shift with strain.", "This first-order formula was chosen here over the full quasi-harmonic one because it matched measured expansions better, and this crystal may have been among those compared."]}, "caution": "Some of these results are doubtful; see the notes after them.", "structure": {"cell": {"a": 2.984, "c": 18.626}, "sites": [["Ag", "3a", 0, 0, 0], ["Ga", "3b", 0, 0, 0.5], ["O", "6c", 0, 0, 0.1128]], "relaxed_in": "r²SCAN", "starting_structure": "a calculated one from the Open Quantum Materials Database"}, "values": {"mean_linear_thermal_expansion_at_300_K_by_a_learned_potential_in_10⁻⁶/K": 9.1, "mean_linear_thermal_expansion_from_300_to_1000_K_by_a_learned_potential_in_10⁻⁶/K": 10.6, "mean_Grüneisen_parameter_at_300_K_by_a_learned_potential": 1.37, "thermal_pressure_coefficient_at_300_K_by_a_learned_potential_in_MPa/K": 3.81, "Reuss_bulk_modulus_at_300_K_by_a_learned_potential_in_GPa": "137.0 (and 144.2 at 0 K without vibrations)", "heat_capacity_at_constant_pressure_at_300_K_by_a_learned_potential_in_J/(K·mol_of_atoms)": 20.4, "thermal_expansion_along_a_at_300_K_by_a_learned_potential_in_10⁻⁶/K": 11.4, "thermal_expansion_along_b_at_300_K_by_a_learned_potential_in_10⁻⁶/K": 11.4, "thermal_expansion_along_c_at_300_K_by_a_learned_potential_in_10⁻⁶/K": 4.5}, "notes_on_the_results": {"notes": ["Thermal expansion, quasi-harmonic to first order, in the learned potential PET-OMAD, which learned PBEsol. The potential itself relaxed the crystal, to 11.93 Å³ per atom, and every value here is for that structure, which DFT didn't relax. The phonons are on a dense mesh, with the crystal pulled and pushed a little. The axes are those of its cell in R-3m, with a = 2.98 and c = 18.55 Å. The values along them are very unsure: the length of our pulls alone can part two equivalent directions by 10 × 10⁻⁶/K, as it did when hcp Zr was treated as orthorhombic. In our test PET-OMAD ranked the axes rightly for only 11 of 22 crystals. It leaves out electrons, spins, defects, melting and other changes of phase, and any anharmonicity beyond the modes' shift with strain.", "At 300 K the mean linear coefficient is 9.1 × 10⁻⁶/K: 11.4 across c and 4.5 along c. The mean coefficient is 3.9 at 100 K, 7.3 at 200 K, 10.0 at 400 K, 10.4 at 500 K, 10.9 at 700 K, 11.1 at 1000 K and 11.2 at 1300 K, and averages 10.6 from 300 to 1000 K. The modes and the stiffness are kept as at 0 K, so a real crystal's coefficient usually rises further when hot.", "At 300 K the coefficient is the mean Grüneisen parameter, 1.37, times the heat capacity, 2.78 J/(K cm³), over three times the bulk modulus, 139.6 GPa by Reuss's bound, all at the volume that zero-point motion gives at 0 K. The first two multiply to the thermal pressure coefficient, by which the pressure rises at fixed volume: 3.81 MPa/K.", "The lower half of the modes, at 153 cm⁻¹ on average and with 49% of their kinetic energy on Ag, have a Grüneisen parameter of 1.24, and add 4.8 × 10⁻⁶/K to the mean coefficient. For the upper half (467 cm⁻¹, 93% on O) those are 1.55 and 4.2.", "If the cell were held, the thermal pressure would grow by 3.88 across c and 3.52 along c, in MPa/K. The compliances that turn that into strain, at the volume of 0 K, are S₁₁ + S₁₂ = 3.52, S₁₃ = −0.65 and S₃₃ = 2.71 per TPa.", "Zero-point motion changes the static crystal's volume by +0.79%, and warming to 300 K by a further +0.47%. That takes the bulk modulus from the static crystal's 144.2 GPa to 137.0. The heat capacity at 300 K is 20.2 J/(K·mol of atoms) at constant volume, and 20.4 at constant pressure."], "on_the_method": {"caveats": ["The phonons are on a dense mesh, with the crystal pulled and pushed a little. The axes are those of its cell in R-3m, with a = 2.98 and c = 18.55 Å. The values along them are very unsure: the length of our pulls alone can part two equivalent directions by 10 × 10⁻⁶/K, as it did when hcp Zr was treated as orthorhombic."]}}, "run_times": {"this_calculation": ["The learned potential PET-OMAD, relaxation (4 atoms): 9 s on 4 vCPUs (AMD EPYC).", "The learned potential PET-OMAD, relaxation, and quasi-harmonic phonons in supercells (4-atom unit cell): 48 s on 4 vCPUs (AMD EPYC).", "Together these used 3.8 vCPU-minutes."]}}